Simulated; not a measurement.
{"fragment": "Rh(EtCp)(CO)2", "formula": "RhC9H9O2", "covered_by": "H*, 16 in the cell, or 10.2 a nm²", "abbreviations": {"EtCp": "ethylcyclopentadienyl, C7H9"}, "face": "Rh(111)", "about": "Part of a network of reactions for the thermal atomic layer deposition of Rh on itself. The slab was cut from the crystal at rev-vdW-DF2's lattice (a = 3.811 Å), and is 6.6 Å thick, with its lowest 50% of atoms held. In rev-vdW-DF2's tests of this slab with Cl, CO and an adatom, a finer k-mesh than the energies' moved an energy of adsorption by up to 0.01 eV (0.6%), a wider cell (where the site was the same) by 0.04 eV (2.1%), and more held layers by 0.06 eV (3.0%), where the percentages are of those energies' mean size. The clean slab has no moment in rev-vdW-DF2, but r²SCAN+rVV10 has a magnetic state that is 3 meV an atom lower, which isn't used.", "method": "Plane-wave PAW DFT in our DFT code. rev-vdW-DF2 made the structures and vibrations, from starts that learned potentials proposed, and r²SCAN+rVV10, optB88-vdW and RPBE are single points on those structures. optB88-vdW is close kin to rev-vdW-DF2, so their agreement shows little. RPBE has no dispersion, so it binds large fragments too weakly, to the slab and to each other. A star marks what is adsorbed. Energies are electronic, with no zero-point energy unless they say so. PET-MAD ran with D3 dispersion. The slab is Rh100, with its lowest 50 atoms held, in a cell of 1.57 nm² by 27.5 Å, with a dipole correction. Its k-mesh is 2×2 shifted for structures and 3×3 for energies, which are extrapolated from a Gaussian smearing of 0.2 eV. Each energy had a search for lower electronic states. rev-vdW-DF2's also tested for a magnet, and the other methods have spin only where it found one. In a bond or a structure the slab's atoms are marked (s) and the layer's (l), and z is from the slab's highest atom under the layer alone. Atoms count as bonded within 1.22 times the sum of their covalent radii plus 0.1 Å, and hollows of different stacking aren't told apart. Wavenumbers are with the slab held still, so by the reduced mass the stretch of a bond to one of its atoms is too low, by up to about half where that atom is much the lighter. The layer is held still too, so the stretch of a heavy atom's bond to one of its light atoms can be several times too low. The layer's copies are spectators, and whatever the equation names is added to them. Every structure has that same count, which stay whole on the slab but are arranged anew, and its energy is taken against the layer alone, as its own search arranged it, which needn't be the lowest way. What is added can squeeze the spectators into the rest of a small cell, which can cost more than on a wide face at this coverage. Only a metal atom that is added, bare or in a complex, may bond to spectators, and not if one of its ligands is their like. Any other bond to one counts as another species, and so as another step. Whether such a layer would form, or last at a process's temperature, isn't tested here.", "the_layer_alone_in_rev-vdW-DF2": {"copies_by_their_bonds": {"H to 3 Rh": 16}}, "known_errors": ["Against 9 binding energies of H, O and small molecules on Ru, Rh and Ir, derived from measurements, the mean absolute error was 0.33 eV (29% of the mean size) in rev-vdW-DF2, 0.49 (43%) in r²SCAN+rVV10, 0.33 (29%) in optB88-vdW and 0.29 (25%) in RPBE. In rev-vdW-DF2, all of them were too strong. RPBE's error is mostly that of NH₃ and two alkanes, which it binds too weakly or not at all. In rev-vdW-DF2, 7 differences between them of over 0.2 eV (0.61 on average) were 25% off, and 100% had the right sign. So rev-vdW-DF2 missed our pass mark (0.2 eV and 25%, with differences under 50% off and 85% right in sign). Trends between faces are barely tested. No measured case had a halogen, a precursor or a large ligand, or was on Mo or a compound.", "In all 26 whole reactions that were checked against tabulated enthalpies (of metal halides, carbonyls and RuO₄), all four methods put the way from the gaseous precursor to the film too far uphill, by a mean 1.6 to 1.9 eV a molecule (47% to 57% of the mean size). Their spread doesn't show this error, and how it's shared among the steps is unknown.", "That check is of clean faces. Among spectators only two values were checked, water's binding among O on Ru and CO's barrier to burning among O on Rh (with 0.44 of a layer, against the measured 0.5), and the mean absolute error was 0.18 eV (20% of the mean size) in rev-vdW-DF2, 0.33 (37%) in r²SCAN+rVV10, 0.18 (21%) in optB88-vdW and 0.27 (30%) in RPBE. These are too few for a pass.", "A lower arrangement may exist. A fragment that is no step's reactant has seldom had such a start.", "Of 161 random states and tops on covered faces, a search twice as long from another seed found one lower by over 0.1 eV for 29 (18%), by 1.12 eV at most, and only a higher one for 25. It found one for 1 of the 2 that had none.", "In 14 random cases with no spin in the narrower cells, VASP's r²SCAN+rVV10 gave the saddles' heights over their two ends within 0.008 eV of this program's on average (1.0% of their mean size), and 0.04 eV at worst."], "search": "The learned potential PET-MAD relaxed 56 starts, and then 32 changes to the lowest. The starts brought the free molecule down onto the layer or into a hole in it, or took its poses from the clean face, so a lower form may lie behind a barrier. Another learned potential relaxed the lowest again. DFT relaxed 5 of the proposed structures.", "reaction": "Rh(EtCp)(CO)2(g) → Rh(EtCp)(CO)2*", "its_energy_eV": {"covered": {"rev-vdW-DF2": -3.11, "r²SCAN+rVV10": -3.63, "optB88-vdW": -3.14, "RPBE": -1.09, "range": "2.54 eV, 93% of their mean size (0.52 eV without RPBE)", "signs": "agree"}, "clean": {"rev-vdW-DF2": -3.37, "r²SCAN+rVV10": -3.89, "optB88-vdW": -3.41, "RPBE": -1.35}}, "rise_from_the_clean_face_eV": {"rev-vdW-DF2": 0.26, "r²SCAN+rVV10": 0.26, "optB88-vdW": 0.27, "RPBE": 0.26, "range": "0.01 eV, 4% of their mean size (0.01 eV without RPBE)", "signs": "agree"}, "entrance": "PET-MAD pressed the molecule through the layer onto the slab and lifted it off in several ways, and DFT relaxed only the highest point of the lowest one or two, with the height of its centre held and springs that keep its bonds from stretching far, which can raise it. A point whose layer then moved by over 0.8 Å is passed over, so the easiest way in may be lower. It lay 3.0 Å from the slab, and at -0.48 eV against the free molecule in rev-vdW-DF2. So no clear barrier over the gas was seen, but the potential may hide one further in.", "in_rev-vdW-DF2": {"bonded": "Rh to 3 Rh; C to 1 Rh (×2)", "bonded_on_the_clean_face": "Rh to 3 Rh; C to 1 Rh (×2)", "bonds_to_the_slab_Å": {"Rh1–Rh(s)": [2.64, 2.72, 2.74], "C18–Rh(s)": [1.93], "C20–Rh(s)": [1.94]}, "own_bonds_Å": {"C2–C6": 1.53, "Rh1–C9": 2.29, "C6–C9": 1.5, "Rh1–C10": 2.26, "C9–C10": 1.44, "Rh1–C12": 2.24, "C10–C12": 1.42, "Rh1–C14": 2.28, "C12–C14": 1.44, "Rh1–C16": 2.31, "C9–C16": 1.44, "C14–C16": 1.42, "Rh1–C18": 2.08, "C18–O19": 1.18, "Rh1–C20": 2.08, "C20–O21": 1.18}, "bader_charge_e": -0.01, "bader_charges_e": {"Rh1": 0.42, "C2": 0.03, "C6": 0.06, "C9": -0.06, "C10": -0.08, "C12": -0.07, "C14": -0.08, "C16": -0.09, "C18": 0.83, "O19": -1.1, "C20": 0.83, "O21": -1.1}, "work_function_eV": {"the_layer_alone": 5.46, "with_it": 4.69}, "wavenumbers_cm-1": "26 35 54 60 80 96 99 107 133 173 203 225 230 245 263 308 330 344 371 399 421 445 457 511 547 572 603 756 786 804 811 852 881 902 972 1016 1028 1039 1049 1067 1190 1218 1249 1287 1332 1347 1369 1393 1414 1445 1451 1462 1783 1803 2913 2940 2953 3018 3033 3111 3131 3145 3158", "to_the_nearest_spectators_Å": ["H17–H(l) 2.55", "H7–H(l) 2.65", "H17–H(l) 2.71"], "structure_Å": "Rh1 0.00 0.00 2.21; C2 -1.75 2.71 5.09; H3 -2.48 1.92 4.86; H4 -2.30 3.66 5.16; H5 -1.31 2.51 6.07; C6 -0.67 2.81 4.01; H7 -1.13 3.06 3.04; H8 0.01 3.66 4.22; C9 0.18 1.58 3.86; C10 -0.02 0.29 4.45; H11 -0.88 -0.02 5.04; C12 1.08 -0.54 4.09; H13 1.21 -1.58 4.36; C14 1.99 0.24 3.29; H15 2.94 -0.11 2.87; C16 1.44 1.54 3.16; H17 1.89 2.38 2.63; C18 -2.02 0.45 1.98; O19 -2.88 0.55 2.78; C20 -0.55 -2.00 2.03; O21 -0.86 -2.77 2.86; Rh(s) -0.22 -1.77 0.13; Rh(s) -1.60 0.60 0.10; Rh(s) 1.13 0.58 -0.10; H(l) 3.79 2.10 0.94; H(l) -0.24 4.43 0.95; H(l) 2.46 4.44 0.96"}, "doubts": ["Some of these results are doubtful; see the notes after them."], "notes_on_the_results": {"doubts": ["On PET-MAD 13 of 112 starts of Rh(EtCp)(CO)2* on the clean face broke up, so it may split as it lands. Its state is only the lowest that stayed whole."]}, "run_times": ["a search for a fragment's layers with the learned potential PET-MAD (137 atoms): 1,607 s on 16 vCPUs (AMD EPYC).", "anneals by molecular dynamics, and relaxations with a learned potential, and not DFT (116 atoms): 69 s on one shared H100.", "relaxations with a learned potential, and not DFT, 2 runs (116 to 137 atoms): 1 s each on one shared H100.", "rev-vdW-DF2 relaxation of a slab in our DFT code, 9 runs (116 to 137 atoms): 57 to 2,168 s each on 16 vCPUs (AMD EPYC, Intel Xeon).", "rev-vdW-DF2 single point on a slab in our DFT code, with a search for lower electronic states, 5 runs (116 to 137 atoms): 74 to 1,687 s each on 16 vCPUs (AMD EPYC, Intel Xeon).", "a search for a fragment's poses with the learned potential PET-MAD (121 atoms): 2,122 s on 16 vCPUs (AMD EPYC).", "a search for a fragment's poses among spectators with the learned potential PET-MAD (137 atoms): 1,742 s on 16 vCPUs (Intel Xeon).", "r²SCAN+rVV10 single point on a slab in our DFT code, with a search for lower electronic states, 3 runs (116 to 137 atoms): 470 to 905 s each on 16 vCPUs (AMD EPYC, Intel Xeon).", "optB88-vdW single point on a slab in our DFT code, with a search for lower electronic states, 3 runs (116 to 137 atoms): 119 to 193 s each on 16 vCPUs (AMD EPYC).", "RPBE single point on a slab in our DFT code, with a search for lower electronic states, 3 runs (116 to 137 atoms): 104 to 125 s each on 16 vCPUs (AMD EPYC).", "rev-vdW-DF2 force constants of an adsorbate by finite differences in our DFT code, 4 runs (137 atoms): 1,294 to 4,659 s each on 16 vCPUs (AMD EPYC, Intel Xeon).", "rev-vdW-DF2 relaxation with a molecule's height held in our DFT code, with the learned potential PET-MAD choosing the steps, 2 runs (137 atoms): 396 to 1,351 s each on 16 vCPUs (AMD EPYC, Intel Xeon)."]}